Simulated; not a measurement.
{"property": "capture of carriers at a defect's level", "host": "4H-SiC", "formula": "SiC", "space_group": "P6_3mc", "defect": "Ga on a site of Si next to Mg on a site of Si", "symbol": "Ga_Si–Mg_Si", "level": "(-2/-3)", "lies_on": "the hexagonal site of Si and the quasi-cubic site of Si", "series": ["Capture at the levels of Ga_Si–Mg_Si in 4H-SiC", "Capture at the (-2/-3) level of Ga_Si in 4H-SiC, alone and with a neighbouring defect", "Capture at the (-2/-3) level of Mg_Si in 4H-SiC, alone and with a neighbouring defect"], "method": "Every value is calculated by DFT, and not measured, in our plane-wave PAW DFT code. Each is under its method's name: the screened hybrid HSE06; DD-r²SCAN, which is r²SCAN with a share of 1/ε∞ = 0.151 of unscreened exact exchange; the middle-range hybrid HISS; or plain r²SCAN, whose gap is too narrow. The cell has 160 sites, on r²SCAN's lattice, with a shifted 2×2×2 k-mesh and smooth cutoffs centred on 390 eV (HSE06, DD-r²SCAN, HISS and r²SCAN). Each charge's start came from a search of many sites, shapes and spins in r²SCAN and HSE06, on an earlier build. HSE06 relaxed those starts. To find two states that a downhill path joins, one charge's structure is then given the other charge and relaxed. Each method relaxed both states at those spins, and followed each along the line through the minima, with closed shells kept unpolarised. Lower electronic states were searched for at both minima's structures, and not at the other points. The points take a looser SCF tolerance than the default, which moved a test's energy by under 0.2 meV. Where the carrier leaves its orbital on the defect, the difference of the two curves is extended as a straight line. Levels have Kumagai and Oba's correction (Phys. Rev. B 89, 195205), and count from that method's own band edges. The ions beyond the cell are added, as a second vibration that a point charge displaces, to the relaxation energies, Huang–Rhys factors, light, barriers and cross-sections. Cross-sections follow Alkauskas, Yan and Van de Walle (Phys. Rev. B 90, 075202), on each method's anharmonic curves. All take HSE06's electron–phonon coupling with the bands within 26 meV of the edge, uncorrected for the cell's charge, and a point charge's Sommerfeld factor at HSE06's harmonic mean mass. That analysis is by our own code. There is no spin–orbit coupling, dispersion term, vibrational entropy or narrowing of the gap by vibrations.", "lab_check": {"result": "This kind missed most of the marks that were set before it was compared with measurements. Only its levels passed. The figures are HSE06's, mostly for Si, Ge and GaN, and no gate oxide or silicon nitride was checked.", "levels": "Passed in HSE06 and DD-r²SCAN, and missed in the other two. 55 of 57 were found, and missed by 0.13 eV on average (10% of the gap), and by up to 0.67. DD-r²SCAN's missed by 0.13, HISS's by 0.18 and r²SCAN's by 0.28. Differences within a host missed by 0.14 eV, which is 90% of their mean size, though those over 0.2 eV had the right sign in 93% of pairs. The only three in oxides (Ga₂O₃ and ZnO) were all about 0.4 eV too shallow (34 to 71% of their depth). HSE06's gaps of GaN and AlN are 8% too narrow, and the other hybrids' 5 to 16% too wide. Oxides' gaps may be further off.", "relaxation_energies": "Missed. 20 were too large by 0.17 eV on average (53% of the measured mean), as an offset and not a factor, and the other hybrids' were larger still. In GaN about 0.07 eV of that comes from how the measured ones are defined. Changes within a host were good to 28%, and those over 0.1 eV had the right sign in 96% of pairs. Ten phonon energies were 37% too low, largely as they leave out the ions beyond the cell.", "light": "Missed. All 16 energies were too low, by 0.45 eV on average (17%; DD-r²SCAN's missed by 12% and HISS's by 11%) and by up to 1.3 in ZnO, though changes over 0.2 eV within a host all had the right sign. Ten widths in GaN were within 11% on average, but their order was unreliable.", "cross_sections": "Missed badly. 30 of 44 got a value. The 16 that release under three times their relaxation energy were off by a median factor of 10, and by up to 10⁵. The other 14 were off by a median factor of about 6,000, and by up to 10¹⁰ or more, nearly all too low, as were all 7 at attractive centres.", "barriers": "Missed. The cross-sections' own had a value for only 11, which missed by 0.02 eV on average, or as much as their size. Of the 16 classical barriers on the curves, 8 were under 0.1 eV, and the rest were 0.12 to 2.3 eV. So a high barrier or a small cross-section here doesn't show that the real capture is slow."}, "known_error": "A random sample, of 69 levels of 25 defects, was repeated in HSE06 in a cell about twice as large, at one k-point. In gaps over 2 eV the levels moved by 0.3% of the gap on average, the relaxation energies by 1.5% of their mean and the barriers by 5% of theirs. In narrower gaps those were 1.3%, 7% and 27%, the last mostly in a few cases. Cross-sections typically moved under twofold, but at worst by over 10⁵ (in Ge). By the later, fuller set of those repeats, about one in nine distances between the minima, and one in seven Huang–Rhys factors, moved by 10% or more. Searching 26 crossings in all coordinates changed their barriers by about 20% of their mean, and lowered 5 by over 0.1 eV. In a small cell, VASP's HSE06 repeated 172 sums of the two relaxation energies to 0.3% of their mean in the wider gaps, and to 0.5% in the narrower. In one more it ended in another electronic state, and was 55% higher. A barrier that rests on an extended curve is rough. Searching 61 defects again, with three times the random moves, found a lower state at 7 of their 183 stable charges (4%).", "definitions": "Q is the mass-weighted distance along the straight line from the higher charge's minimum (x = 0) to the lower's (x = 1). A charge's relaxation energy is its energy at the other's structure above its own minimum. Its phonon energy is from the cell's curvature along Q about that minimum, and its Huang–Rhys factor counts the phonons in its relaxation. A barrier on the curves is the least classical energy at which the two states meet, with the carrier at its band's edge. Tunnelling or a crossing off the line can make a real activation energy far lower, and a repulsive centre's field adds to it. Marcus's is (released − λ)²/4λ, for the mean relaxation energy λ, where the two are within twofold. A capture is inverted if it releases more than the final charge's relaxation energy. Light's energies are vertical ones, between the level and that band's edge. They're given where they lie in the gap and both charges keep the carrier on the defect, and don't show that it glows. A width is at half height, for a Gaussian. It takes one vibration along the line for all those in the cell, and so is narrower than they would give wherever soft and stiff ones both take part. A cross-section is for direct capture by many phonons alone, into one final structure, and is the coefficient over √(3kT/m), with the density-of-states mass. It leaves out capture through excited or hydrogen-like states, other vibrations, Auger capture and light, so a real one can be far larger. The carrier is taken to be in its band, though many oxides trap holes by themselves. A host's atom between the sites, with an empty site beside it, has sometimes just swung aside by about 1 Å, with its bonds whole. A small v is a vacancy.", "notes_with_values_in_HSE06_unless_they_name_another_method": ["Some of these results are doubtful; see the notes after them."], "band_gap_eV": {"HSE06": 3.14, "DD-r²SCAN": 3.5, "HISS": 3.68, "r²SCAN": 2.61}, "level_above_valence_band_eV": {"HSE06": 1.86, "DD-r²SCAN": 2.03, "HISS": 2.19, "r²SCAN": 1.55}, "distance_between_the_minima_u½Å": {"HSE06": 0.88, "DD-r²SCAN": 0.89, "HISS": 0.94, "r²SCAN": 0.81}, "longest_move_of_an_atom_Å": {"HSE06": 0.08, "DD-r²SCAN": 0.08, "HISS": 0.08, "r²SCAN": 0.07}, "part_of_each_relaxation_energy_from_ions_beyond_the_cell_eV": 0.09, "states": [{"charge": -2, "net_spin_μB": 1, "structure_in_HSE06": "One Mg lies on a 4-fold site of Si, with 4 C at 2.06 to 2.18 Å. One Ga lies on a 4-fold site of Si, with 4 C at 1.97 to 2.03 Å. Those two atoms are 3.11 Å apart.", "relaxation_energy_eV": {"HSE06": 0.36, "DD-r²SCAN": 0.39, "HISS": 0.45, "r²SCAN": 0.3}, "phonon_energy_meV": {"HSE06": 55, "DD-r²SCAN": 56, "HISS": 59, "r²SCAN": 53}, "Huang_Rhys_factor": {"HSE06": 5.7, "DD-r²SCAN": 6.0, "HISS": 7.0, "r²SCAN": 4.6}}, {"charge": -3, "net_spin_μB": 0, "structure_in_HSE06": "One Mg lies on a 4-fold site of Si, with 4 C at 2.06 to 2.09 Å. One Ga lies on a 4-fold site of Si, with 4 C at 1.94 to 2.02 Å. Those two atoms are 3.09 Å apart.", "relaxation_energy_eV": {"HSE06": 0.41, "DD-r²SCAN": 0.43, "HISS": 0.49, "r²SCAN": 0.35}, "phonon_energy_meV": {"HSE06": 60, "DD-r²SCAN": 61, "HISS": 63, "r²SCAN": 59}, "Huang_Rhys_factor": {"HSE06": 6.1, "DD-r²SCAN": 6.3, "HISS": 7.1, "r²SCAN": 5.2}}], "electron_capture": {"reaction": "Ga_Si–Mg_Si(-2) + e⁻ → Ga_Si–Mg_Si(-3)", "centre": "repulsive", "energy_released_eV": {"HSE06": 1.28, "DD-r²SCAN": 1.47, "HISS": 1.5, "r²SCAN": 1.06}, "Marcus's_barrier_eV": {"HSE06": 0.51, "DD-r²SCAN": 0.69, "HISS": 0.55, "r²SCAN": 0.42}, "emitted_light_eV": {"HSE06": 0.87, "DD-r²SCAN": 1.04, "HISS": 1.0, "r²SCAN": 0.71}, "its_width_at_0_K_eV": {"HSE06": 0.41, "DD-r²SCAN": 0.42, "HISS": 0.45, "r²SCAN": 0.39}, "absorbed_light_that_frees_the_carrier_eV": {"HSE06": 1.64, "DD-r²SCAN": 1.86, "HISS": 1.95, "r²SCAN": 1.36}, "doubts_on_the_cross_section": "In HSE06 the capture releases over three times its relaxation energy, where one vibration gives far too little, and other routes usually take over.", "direct_multiphonon_cross_section_at_300_K_cm²": {"HSE06": 5.6e-22, "DD-r²SCAN": 6.8e-23, "HISS": 2e-22, "r²SCAN": 2.8e-21}, "its_range_among_the_hybrids_in_decades": 0.9, "in_HSE06": {"coupling_eV_per_u½Å": 0.027, "coupling_taken_at": "Ga_Si–Mg_Si(-3)", "Sommerfeld_factor_at_300_K": 0.00034, "coefficient_at_300_K_cm³_per_s": 1.1e-14, "cross_section_cm²": {"150 K": 2.8e-23, "450 K": 3.8e-21}, "its_activation_energy_near_300_K_eV": 0.12}}, "hole_capture": {"reaction": "Ga_Si–Mg_Si(-3) + h⁺ → Ga_Si–Mg_Si(-2)", "centre": "attractive", "energy_released_eV": {"HSE06": 1.86, "DD-r²SCAN": 2.03, "HISS": 2.19, "r²SCAN": 1.55}, "barrier_rests_on_an_extended_curve_in": "HSE06, DD-r²SCAN and HISS", "barrier_on_the_curves_eV": {"r²SCAN": "not found, as the level stops moving"}, "Marcus's_barrier_eV": {"HSE06": 1.41, "DD-r²SCAN": 1.61, "HISS": 1.55, "r²SCAN": 1.15}, "emitted_light_eV": {"HSE06": 1.5, "DD-r²SCAN": 1.64, "HISS": 1.73, "r²SCAN": 1.25}, "its_width_at_0_K_eV": {"HSE06": 0.36, "DD-r²SCAN": 0.37, "HISS": 0.41, "r²SCAN": 0.32}, "absorbed_light_that_frees_the_carrier_eV": {"HSE06": 2.27, "DD-r²SCAN": 2.46, "HISS": 2.68, "r²SCAN": 1.9}, "doubts_on_the_cross_section": "In HSE06 the capture releases over three times its relaxation energy, where one vibration gives far too little, and other routes usually take over. With the coupling at Ga_Si–Mg_Si(-3) instead, HSE06 gives 1.2e-23 cm². An attractive centre often captures much faster through its hydrogen-like states.", "direct_multiphonon_cross_section_at_300_K_cm²": {"HSE06": 1.5e-22, "DD-r²SCAN": 1.5e-23, "HISS": 1.9e-23}, "its_range_among_the_hybrids_in_decades": 1.0, "in_HSE06": {"coupling_eV_per_u½Å": 0.013, "coupling_taken_at": "Ga_Si–Mg_Si(-2)", "Sommerfeld_factor_at_300_K": 40.0, "coefficient_at_300_K_cm³_per_s": 1.4e-15, "cross_section_cm²": {"150 K": 1.4e-22, "450 K": 3.3e-22}, "its_activation_energy_near_300_K_eV": 0.03}}, "agreement_between_methods": {"the_level_lies": {"in the gap's upper half": "HSE06, DD-r²SCAN, HISS and r²SCAN"}, "the_lower_barrier_on_the_curves_is": {"the electron's": "HSE06, DD-r²SCAN and HISS"}, "the_electron's_capture_is": {"inverted": "HSE06, DD-r²SCAN, HISS and r²SCAN"}, "the_hole's_capture_is": {"inverted": "HSE06, DD-r²SCAN, HISS and r²SCAN"}, "range_of_λ_among_the_hybrids_as_percent_of_its_mean": 21}, "atoms_in_HSE06": {"orbital_that_takes_the_carrier": "By Löwdin's projections at x = 0.5 and one k-point, which can make like atoms differ, it has 52% on C1 (mostly p), 8% on C4 (mostly p) and 8% on C7 (mostly p), and 4% on the half of the atoms that is furthest from the defect.", "bonds_and_near_distances_that_change_most_Å_from_-2_to_-3": ["C1–Mg1 2.176 → 2.063", "C1–Si2 1.817 → 1.773", "C1–Si1 1.816 → 1.772", "C1–Ga1 1.970 → 1.939", "C6–Mg1 2.066 → 2.092", "C5–Mg1 2.063 → 2.089"], "columns": "atom | place at x = 0, in Å from the defect's middle | move to x = 1, in Å | moments at x = 0 and 1, in μB | Bader charges likewise", "nearest_atoms": ["Mg1 | 0.00 -0.89 -1.27 | 0.00 -0.04 0.03 | 0.06 0.00 | 1.63 1.63", "Ga1 | 0.00 0.89 1.27 | 0.00 -0.05 0.03 | 0.03 0.00 | 1.32 1.32", "C1 | 0.00 -1.05 0.90 | 0.00 0.01 -0.08 | 0.46 0.00 | -2.22 -2.63", "C2 | -1.64 1.79 0.62 | 0.01 0.00 0.00 | 0.00 0.00 | -2.65 -2.67", "C3 | 1.64 1.80 0.62 | -0.01 0.00 0.00 | 0.00 0.00 | -2.65 -2.67", "C4 | 0.00 0.85 3.30 | 0.00 0.02 0.02 | 0.07 0.00 | -2.62 -2.69", "C5 | -1.72 0.07 -1.91 | 0.00 0.00 -0.01 | 0.01 0.00 | -2.90 -2.90", "C6 | 1.72 0.07 -1.91 | 0.00 0.00 -0.01 | 0.01 0.00 | -2.89 -2.90", "C7 | 0.00 -2.88 -1.89 | 0.00 -0.02 -0.04 | 0.05 0.00 | -2.86 -2.90", "Si1 | 1.57 -1.85 1.32 | -0.06 0.03 -0.01 | 0.04 0.00 | 2.87 2.87", "Si2 | -1.57 -1.86 1.31 | 0.06 0.04 -0.01 | 0.04 0.00 | 2.87 2.87"]}, "curves_in_HSE06": {"columns": "x | Q in u½Å | the cell's energy in eV above its own minimum, of Ga_Si–Mg_Si(-2) | of Ga_Si–Mg_Si(-3). Brackets mark a point that the curve leaves out, as one charge's electrons are changing their state there or before it, and a dash one that wasn't obtained.", "points": ["-3.09 | -2.71 | 2.588 | 4.661", "-2.25 | -1.97 | 1.393 | 3.071", "-1.46 | -1.29 | 0.597 | 1.832", "-0.71 | -0.62 | 0.141 | 0.909", "0.00 | 0.00 | 0.000 | 0.320", "0.25 | 0.22 | 0.017 | 0.182", "0.50 | 0.44 | 0.070 | 0.081", "0.75 | 0.66 | 0.156 | 0.021", "1.00 | 0.88 | 0.275 | 0.000", "1.65 | 1.45 | (0.695) | 0.145", "2.32 | 2.04 | – | 0.609", "2.99 | 2.63 | – | 1.410", "3.67 | 3.23 | – | 2.612"]}, "host_crystal": {"primitive_cell_Å": ["3.0779 0.0000 0.0000", "-1.5390 2.6655 0.0000", "0.0000 0.0000 10.0772"], "supercell_matrix": [[0, 4, 0], [2, -1, -1], [-5, -2, 0]], "nearest_image_Å": 12.3, "means_over_directions_in_r²SCAN": {"optical_permittivity": 6.64, "static_permittivity": 10.0, "mean_longitudinal_optical_phonon_meV": 121}, "masses_of_one_band_and_valley_in_HSE06": {"electron": {"density_of_states": 0.35, "harmonic_mean": 0.34}, "hole": {"density_of_states": 1.6, "harmonic_mean": 0.68}}}, "notes_on_the_results": {"notes_with_values_in_HSE06_unless_they_name_another_method": ["This Ga_Si–Mg_Si(-2) lies 0.04 eV above the lowest that was found at that charge. The level between the two charges' lowest states is at 1.91 eV from the valence band's edge.", "In the search for starts this pair at -2 and -3 lay above its separated parts at every Fermi level, so there it isn't bound, and would last only while they can't move.", "In r²SCAN the level stops moving along the line before it reaches the valence band. An excited state, which an extended curve may follow, or other motions could still take it there, so this doesn't show that holes are captured slowly."]}, "run_times": ["HSE06 relaxation and search for lower electronic states in our DFT code, 3 runs (160 atoms): 22 to 27 s each on one H100.", "HSE06 in our DFT code: both charges' relaxations, the points of both curves, and the searches for lower electronic states (160 atoms): 159 s on one H100.", "HSE06 relaxation of the perfect supercell, and band edges in the primitive cell, in our DFT code (160 atoms): 12 s on one H200.", "HSE06 electron–phonon couplings with the band edges in our DFT code (160 atoms): 115 s on one H100.", "DD-r²SCAN in our DFT code: both charges' relaxations, the points of both curves, and the searches for lower electronic states (160 atoms): 184 s on one H100.", "DD-r²SCAN relaxation of the perfect supercell, and band edges in the primitive cell, in our DFT code (160 atoms): 15 s on one H100.", "HISS in our DFT code: both charges' relaxations, the points of both curves, and the searches for lower electronic states (160 atoms): 233 s on one H100.", "HISS relaxation of the perfect supercell, and band edges in the primitive cell, in our DFT code (160 atoms): 33 s on one H200.", "r²SCAN in our DFT code: both charges' relaxations, the points of both curves, and the searches for lower electronic states (160 atoms): 720 s on 32 vCPUs (AMD EPYC 9755).", "r²SCAN relaxation of the perfect supercell, and band edges in the primitive cell, in our DFT code (160 atoms): 17 s on 32 vCPUs (AMD EPYC)."]}